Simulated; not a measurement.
{"formula": "LaIrGa5", "space_group": "P4/mmm", "property": "relaxed structure and formation energy", "method": {"name": "r²SCAN", "program": "dft", "known_error": "On alloys and other crystals with few anions or none in our tests, it missed measured formation enthalpies by 0.05 eV per atom and volumes by 1.5% on average. Its competing phases and elements may have used any of our builds. Put on one zero, their energies agreed within 0.13 meV per atom in nine of ten, but about one magnetic run in fifty ended in another state."}, "notes": ["A learned potential took the relaxation's first steps, and DFT finished it. No distortion of lower symmetry was looked for, except any that an order of spins or orbitals brings, so the crystal may be unstable against one.", "The values with spin–orbit coupling rest on a further run, with no atom moved. All the others leave it out.", "The hull is built from a list of measured and predicted phases of these elements, in the same method. Most of those were relaxed by a learned potential and then loosely by DFT, which in a few left the potential's cell as it was.", "In our tests the cohesive energies of 22 transition metals missed by 0.4 eV per atom on average, and a compound carries its elements' errors in proportion.", "The states at the Fermi level are averaged over about 0.1 eV.", "A label such as Ga1 counts that element's sites, in the structure's order.", "The formation energy is relative to double hcp La, fcc Ir and α-Ga.", "Our list of phases has no other structure of this formula, so none was compared."], "values": {"formation_energy_eV_per_atom": -0.583, "energy_above_hull_meV_per_atom": 64, "cohesive_energy_eV_per_atom": 4.19, "band_gap_eV": 0.0, "states_at_fermi_level_per_eV_per_atom": 0.3, "unenhanced_sommerfeld_coefficient_mJ_per_K2_per_mol_of_atoms": 0.7, "density_g_per_cm3": 8.27, "volume_Å3_per_atom": 19.5, "magnetic_order": "none", "formation_energy_with_spin_orbit_eV_per_atom": -0.58, "band_gap_with_spin_orbit_eV": 0.0, "states_at_fermi_level_with_spin_orbit_per_eV_per_atom": 0.29, "dimensions_of_bonding": 3, "is_polar": false, "nearest_neighbours_Å": {"Ir–Ga": 2.57, "Ga–Ga": 2.64, "La–Ga": 3.11}, "neighbours": {"La": "12 Ga (8 at 3.11 and 4 at 3.12 Å) and 2 Ir at 3.51 Å", "Ir": "8 Ga at 2.57 Å and 2 La at 3.51 Å", "Ga1": "8 Ga at 3.11 Å and 4 La at 3.12 Å [cuboctahedron]", "Ga2": "2 Ir at 2.57 Å, 7 Ga (1 at 2.64, 2 at 3.11 and 4 at 3.12 Å) and 2 La at 3.11 Å"}, "lowest_mixture_of_other_formulas": [{"formula": "La2IrGa10", "space_group": "I4/mmm", "share_of_atoms": 0.549, "formation_energy_eV_per_atom": -0.597, "structure_is_by_analogy": true}, {"formula": "La2Ir3Ga9", "space_group": "Cmcm", "share_of_atoms": 0.409, "formation_energy_eV_per_atom": -0.731, "structure_is_by_analogy": true}, {"formula": "Ir4Ga9", "space_group": "I4_1/acd", "share_of_atoms": 0.042, "formation_energy_eV_per_atom": -0.486, "structure_is_by_analogy": true}], "energy_above_that_mixture_meV_per_atom": 64}, "structure": {"cell": {"a": 4.408, "c": 7.024}, "sites": [["La", "1a", 0, 0, 0], ["Ir", "1b", 0, 0, 0.5], ["Ga", "1c", 0.5, 0.5, 0], ["Ga", "4i", 0, 0.5, 0.3122]], "relaxed_in": "r²SCAN", "before_relaxation": {"source": "a calculated one from the Alexandria database", "space_group": "P4/mmm", "cell": {"a": 4.438, "c": 7.084}, "sites": [["La", "1a", 0, 0, 0], ["Ir", "1b", 0, 0, 0.5], ["Ga", "1c", 0.5, 0.5, 0], ["Ga", "4i", 0, 0.5, 0.31]]}}, "notes_on_the_results": {"notes": ["The relaxed crystal is itself among the listed phases, one built by analogy with a form of LaIrIn₅.", "No moments survive from a start with parallel spins."]}, "run_times": {"relaxation_and_ground_state": ["The learned potential PET-MAD, first guess at the structure, which DFT may not use (7 atoms): 17 s on 4 vCPUs (AMD EPYC).", "r²SCAN single point, 4 runs (7 atoms): from 7 s (256 k-points, light settings) to 22 s (640 k-points) on 4 vCPUs (AMD EPYC), summing to 49 s.", "r²SCAN relaxation (7 atoms, 294 k-points, 5 steps): 15 s on 4 vCPUs (AMD EPYC).", "r²SCAN relaxation (7 atoms, 640 k-points, 4 steps): 9 s on 16 vCPUs (AMD EPYC).", "r²SCAN single point with band energies (7 atoms, 384 k-points, bands at 165 k-points): 15 s on 4 vCPUs (AMD EPYC).", "r²SCAN single point with density of states (7 atoms, 128 k-points, 1,024-point k-mesh for the density of states): 14 s on 4 vCPUs (AMD EPYC).", "r²SCAN+SOC single point with density of states (7 atoms, 128 k-points, 1,024-point k-mesh for the density of states): 16 s on 16 vCPUs (AMD EPYC).", "Together these used 14 vCPU-minutes."]}}